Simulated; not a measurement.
{"step": "CH3C(C)C(C)CH* → CH2C(C)C(C)CH* + H*", "face": "Ru(10-11)", "about": "Part of a network of reactions for the thermal atomic layer deposition of Ru on itself. The slab was cut from the crystal at rev-vdW-DF2's lattice (a = 2.711, c = 4.276 Å), and is 6.5 Å thick, with its lowest 50% of atoms held. In rev-vdW-DF2 its surface energy is 10% above that of the lowest face that was tried, (0001). In rev-vdW-DF2's tests of this slab with Cl, CO and an adatom, a finer k-mesh than the energies' moved an energy of adsorption by up to 0.02 eV (1.0%), a wider cell (where the site was the same) by 0.008 eV (0.4%), and more held layers by 0.09 eV (4.8%), where the percentages are of those energies' mean size.", "method": "Plane-wave PAW DFT in our DFT code. rev-vdW-DF2 made the structures and vibrations, from starts that learned potentials proposed, and r²SCAN+rVV10, optB88-vdW and RPBE are single points on those structures. optB88-vdW is close kin to rev-vdW-DF2, so their agreement shows little, and RPBE has no dispersion, so it binds large fragments too weakly. A star marks what is adsorbed. Each fragment is alone in its cell on a clean face, where a film that grows is crowded and rough. Energies are electronic, with no zero-point energy unless they say so. The slab is Ru56, with its lowest 28 atoms held, in a cell of 0.93 nm² by 25 Å, with a dipole correction. Its k-mesh is 2×2 shifted for structures and 3×3 for energies, which are extrapolated from a Gaussian smearing of 0.2 eV. Each energy had a search for lower electronic states. rev-vdW-DF2's also tested for a magnet, and the other methods have spin only where it found one. Wavenumbers are with the slab held still, so by the reduced mass the stretch of a bond to one of its atoms is too low, by up to about half where that atom is much the lighter. Reactants and products are each at their lowest found, and apart, from runs that aren't among those timed here. Atoms count as bonded within 1.22 times the sum of their covalent radii plus 0.1 Å, and hollows of different stacking aren't told apart.", "search": "The learned potential PET-MAD began 18 scans and 40 guesses with the bonds half made, and refined the lowest, which it also tried at 24 other places. Another learned potential climbed from 32 copies of the lowest tops. DFT tried 1 of the lowest paths, and a lower one may exist. Moves between sites and conformers are taken to be faster than the step. One calculator jumped between all these structures, which is the likely cause of any warning on its trajectory's energy.", "known_errors": ["Against 15 barriers of small molecules on Ru, Rh, Ir and NiAl, derived from measurements (three are those of functionals that match molecular beams, one of them RPBE), the mean absolute error was 0.41 eV (46% of the mean size) in rev-vdW-DF2, 0.50 (55%) in r²SCAN+rVV10, 0.35 (39%) in optB88-vdW and 0.16 (18%) in RPBE. On average rev-vdW-DF2 put the 7 from the gas 0.56 eV (77%) too low, the 5 splittings on the surface 0.29 eV (31%) too low and the 3 recombinations 0.28 eV (22%) too high. In rev-vdW-DF2, 29 differences between them of over 0.2 eV (0.87 on average) were 58% off, and 86% had the right sign. So rev-vdW-DF2 missed our pass mark (0.2 eV and 25%, with differences under 50% off and 85% right in sign). RPBE met it. Trends between faces are barely tested. No measured case had a halogen, a precursor or a large ligand, or was on Mo or a silicide.", "A random 162 steps were searched again on PET-MAD alone, about three times as hard and from another seed. In rev-vdW-DF2 its top was over 0.1 eV lower (about 14% of a typical barrier) in 24, and that much higher in 11. Only 10 of the lower ones were converged saddles that lead to the products, and those were at most 0.5 eV lower.", "As a test of the program alone, VASP made r²SCAN+rVV10 single points on the same structures for 1099 steps of smaller fragments without spin. Its barriers differed from our DFT code's by a mean 0.004 eV (0.6% of their mean size), and by at most 0.03."], "outcome": "The top is a saddle that was converged on DFT's forces, with a negative curvature along its mode. DFT relaxations from its two sides gave the structures before and after it. Those could stop at 0.05 eV/Å, so either may be a shelf and no true minimum.", "top_above_the_reactants_eV": {"rev-vdW-DF2": 0.52, "r²SCAN+rVV10": 0.52, "optB88-vdW": 0.62, "RPBE": 0.72, "range": "0.20 eV, 34% of their mean size (0.10 eV without RPBE)"}, "reaction_energy_eV": {"rev-vdW-DF2": -0.25, "r²SCAN+rVV10": -0.32, "optB88-vdW": -0.15, "RPBE": -0.04, "range": "0.28 eV, 147% of their mean size (0.17 eV without RPBE)", "signs": "agree"}, "rates": {"about": "By transition-state theory, at kT/h over the highest in free energy of the top and the two sides, with no tunnelling, diffusion or count of equivalent paths. Where two fragments meet, a constant is per site, and is to be multiplied by both coverages. The adsorbate's atoms vibrate harmonically on a rigid slab, with imaginary modes and those under 50 cm⁻¹ raised to that, which understates the entropy of what is loosely bound.", "°C": [200, 300, 400], "forward": {"rev-vdW-DF2_zero_point_change_to_the_top_eV": -0.14, "rev-vdW-DF2_prefactor_over_the_top_at_300_°C_per_s": "1.9e+12", "log10_rate_constant_per_s": {"rev-vdW-DF2": [8.2, 8.9, 9.4], "r²SCAN+rVV10": [8.2, 8.9, 9.5], "optB88-vdW": [7.1, 8.0, 8.7], "RPBE": [6.1, 7.2, 8.0], "range": [2.1, 1.7, 1.5], "range_without_RPBE": [1.1, 0.9, 0.8]}}, "backward": {"rev-vdW-DF2_zero_point_change_to_the_top_eV": 0.0, "rev-vdW-DF2_prefactor_over_the_top_at_300_°C_per_s": "9.2e+12", "log10_rate_constant_per_s": {"rev-vdW-DF2": [4.7, 6.2, 7.2], "r²SCAN+rVV10": [4.0, 5.6, 6.8], "optB88-vdW": [4.7, 6.2, 7.2], "RPBE": [4.9, 6.3, 7.3], "range": [0.9, 0.7, 0.5], "range_without_RPBE": [0.7, 0.6, 0.4]}}}, "in_rev-vdW-DF2": {"apart": {"CH3C(C)C(C)CH*": "C to 4 Ru (×2); C to 1 Ru (×2); C to 2 Ru", "CH2C(C)C(C)CH*": "C to 4 Ru (×2); C to 1 Ru (×3); C to 2 Ru", "H*": "H to 3 Ru"}, "along_the_path": {"before": {"eV_against_the_top_on_the_structures_mesh": -0.53, "parting_C7–H9_Å": 1.1, "bonded": "C to 4 Ru (×2); C to 1 Ru (×2); C to 2 Ru"}, "top": {"eV_against_the_top_on_the_structures_mesh": 0.0, "parting_C7–H9_Å": 1.53, "bonded": "C to 4 Ru (×2); C to 1 Ru (×3); C to 2 Ru; H to 1 Ru"}, "after": {"eV_against_the_top_on_the_structures_mesh": -0.64, "parting_C7–H9_Å": 3.08, "bonded": "C to 4 Ru (×2); C to 1 Ru (×3); C to 2 Ru; H to 2 Ru"}}, "at_the_top": {"bonds_to_the_slab_Å": {"C1–Ru(s)": [2.02, 2.06, 2.27, 2.37], "C2–Ru(s)": [2.2], "C3–Ru(s)": [2.08, 2.13], "C5–Ru(s)": [2.16], "C6–Ru(s)": [2.15, 2.15, 2.17, 2.22], "C7–Ru(s)": [2.37], "H9–Ru(s)": [1.71]}, "own_bonds_Å": {"C1–C2": 1.45, "C2–C3": 1.49, "C2–C5": 1.48, "C5–C6": 1.49, "C5–C7": 1.48}, "bader_charge_e": -1.52, "bader_charges_e": {"C1": -0.52, "C2": -0.06, "C3": -0.34, "C5": -0.06, "C6": -0.55, "C7": -0.12}, "work_function_eV": {"clean": 5.2, "with_it": 4.69}, "d_band_centre_of_the_bonded_atoms_when_clean_eV": -1.38, "largest_move_of_a_slab_atom_Å": 0.11, "wavenumbers_cm-1": "967i 198 232 290 317 374 381 441 467 505 510 543 561 607 634 676 759 776 925 1021 1031 1084 1148 1193 1222 1386 1704 2965 2992 3034", "structure_Å": "C1 0.00 0.00 0.92; C2 1.17 0.48 1.63; C3 2.29 -0.50 1.56; H4 2.59 -1.09 2.44; C5 1.30 1.95 1.74; C6 0.30 2.71 0.95; C7 2.60 2.50 2.21; H8 3.00 1.97 3.08; H9 3.72 1.76 1.48; H10 2.59 3.58 2.40; Ru(s) 1.45 -1.34 -0.21; Ru(s) 1.42 1.42 -0.35; Ru(s) -1.23 -1.35 0.06; Ru(s) -1.21 1.43 0.07; Ru(s) 3.67 0.01 0.08; Ru(s) 1.38 4.14 -0.25; Ru(s) -1.22 4.08 0.09; Ru(s) 3.65 2.78 0.11"}}, "run_times": ["a search for a fragment's poses with the learned potential PET-MAD (66 atoms): 452 s on 16 vCPUs (Intel Xeon).", "a search for a step's saddles with the learned potential PET-MAD (66 atoms): 511 s on 16 vCPUs (Intel Xeon).", "rev-vdW-DF2 search for a saddle and its ends in our DFT code, with the learned potential PET-MAD choosing the steps (66 atoms): 363 s on 16 vCPUs (AMD EPYC).", "rev-vdW-DF2 relaxation of a slab in our DFT code (56 atoms): 27 s on 16 vCPUs (AMD EPYC).", "rev-vdW-DF2 single point on a slab in our DFT code, with a search for lower electronic states, 3 runs (56 to 66 atoms): 19 to 424 s each on 16 vCPUs (AMD EPYC).", "r²SCAN+rVV10 single point on a slab in our DFT code, with a search for lower electronic states, 2 runs (56 to 66 atoms): 107 to 378 s each on 16 vCPUs (AMD EPYC, Intel Xeon).", "optB88-vdW single point on a slab in our DFT code, with a search for lower electronic states, 2 runs (56 to 66 atoms): 40 to 68 s each on 16 vCPUs (AMD EPYC, Intel Xeon).", "RPBE single point on a slab in our DFT code, with a search for lower electronic states, 2 runs (56 to 66 atoms): 29 to 110 s each on 16 vCPUs (AMD EPYC, Intel Xeon).", "searches for saddles and their ends with a learned potential, and not DFT (66 atoms): 20 s on one shared H100.", "rev-vdW-DF2 force constants of an adsorbate by finite differences in our DFT code, 2 runs (66 atoms): 611 to 1,227 s each on 16 vCPUs (Intel Xeon)."]}